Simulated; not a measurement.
{"step": "Ti(Cp)* → Ti* + (Cp)*", "abbreviations": {"Cp": "cyclopentadienyl, C5H5"}, "face": "Ti₅Si₃(0001)", "about": "Part of a network of reactions for the thermal atomic layer deposition of Ti5Si3 on itself. The slab was cut from the crystal at rev-vdW-DF2's lattice (a = 7.444, c = 5.105 Å), and is 7.7 Å thick, with its lowest 53% of atoms held and Si and Ti outermost. In rev-vdW-DF2 it had the lowest surface energy of 13 endings of 3 low-index faces that aren't polar, each in its smallest cell, at chemical potentials midway between those of the film's equilibria with its two neighbouring solids. It's a magnet in rev-vdW-DF2, with up to 0.3 μB on an atom, and the learned potentials that proposed its structures take no spin. In rev-vdW-DF2's tests of this slab with Cl, CO and an adatom, a finer k-mesh than the energies' moved an energy of adsorption by up to 0.005 eV (0.2%), and more held layers by 0.08 eV (3.8%), where the percentages are of those energies' mean size. The moments lie in the slab's held underside, and the calculated crystal has none. They vary by a few μB a cell with the method and the k-mesh, at little cost in energy. r²SCAN+rVV10 would make the clean slab a stronger magnet, and 10 meV an atom lower than without spin, but that state isn't used.", "method": "Plane-wave PAW DFT in our DFT code. rev-vdW-DF2 made the structures and vibrations, from starts that learned potentials proposed, and r²SCAN+rVV10, optB88-vdW and RPBE are single points on those structures. optB88-vdW is close kin to rev-vdW-DF2, so their agreement shows little, and RPBE has no dispersion, so it binds large fragments too weakly. A star marks what is adsorbed. Each fragment is alone in its cell on a clean face, where a film that grows is crowded and rough. Energies are electronic, with no zero-point energy unless they say so. The slab is Ti54Si36, with its lowest 48 atoms held, in a cell of 1.44 nm² by 25 Å, with a dipole correction. Its k-mesh is 2×2 shifted for structures and 3×3 shifted for energies, which are extrapolated from a Gaussian smearing of 0.2 eV. Each energy had a search for lower electronic states. rev-vdW-DF2's also tested for a magnet, and the other methods have spin only where it found one. Wavenumbers are with the slab held still, so by the reduced mass the stretch of a bond to one of its atoms is too low, by up to about half where that atom is much the lighter. Reactants and products are each at their lowest found, and apart, from runs that aren't among those timed here. Atoms count as bonded within 1.22 times the sum of their covalent radii plus 0.1 Å, and hollows of different stacking aren't told apart.", "search": "The learned potential PET-MAD began 64 scans, and refined the lowest, which it also tried at 24 other places. Another learned potential climbed from 32 copies of the lowest tops. DFT tried 3 of the lowest paths, and a lower one may exist. Moves between sites and conformers are taken to be faster than the step. One calculator jumped between all these structures, which is the likely cause of any warning on its trajectory's energy.", "known_errors": ["Against 15 barriers of small molecules on Ru, Rh, Ir and NiAl, derived from measurements (three are those of functionals that match molecular beams, one of them RPBE), the mean absolute error was 0.41 eV (46% of the mean size) in rev-vdW-DF2, 0.50 (55%) in r²SCAN+rVV10, 0.35 (39%) in optB88-vdW and 0.16 (18%) in RPBE. On average rev-vdW-DF2 put the 7 from the gas 0.56 eV (77%) too low, the 5 splittings on the surface 0.29 eV (31%) too low and the 3 recombinations 0.28 eV (22%) too high. In rev-vdW-DF2, 29 differences between them of over 0.2 eV (0.87 on average) were 58% off, and 86% had the right sign. So rev-vdW-DF2 missed our pass mark (0.2 eV and 25%, with differences under 50% off and 85% right in sign). RPBE met it. Trends between faces are barely tested. No measured case had a halogen, a precursor or a large ligand, or was on Mo or a silicide.", "In all 26 whole reactions that were checked against tabulated enthalpies (of metal halides, carbonyls and RuO₄), all four methods put the way from the gaseous precursor to the film too far uphill, by a mean 1.6 to 1.9 eV a molecule (47% to 57% of the mean size). Their spread doesn't show this error, and how it's shared among the steps is unknown.", "A random 162 steps were searched again on PET-MAD alone, about three times as hard and from another seed. In rev-vdW-DF2 its top was over 0.1 eV lower (about 14% of a typical barrier) in 24, and that much higher in 11. Only 10 of the lower ones were converged saddles that lead to the products, and those were at most 0.5 eV lower.", "As a test of the program alone, VASP made r²SCAN+rVV10 single points on the same structures for 1099 steps of smaller fragments without spin. Its barriers differed from our DFT code's by a mean 0.004 eV (0.6% of their mean size), and by at most 0.03."], "outcome": "The top is a saddle that was converged on DFT's forces, with a negative curvature along its mode. DFT relaxations from its two sides gave the structures before and after it. Those could stop at 0.05 eV/Å, so either may be a shelf and no true minimum.", "top_above_the_reactants_eV": {"rev-vdW-DF2": 1.3, "r²SCAN+rVV10": 1.46, "optB88-vdW": 1.35, "RPBE": 1.82, "range": "0.52 eV, 35% of their mean size (0.16 eV without RPBE)"}, "reaction_energy_eV": {"rev-vdW-DF2": 0.49, "r²SCAN+rVV10": 0.65, "optB88-vdW": 0.61, "RPBE": 1.07, "range": "0.58 eV, 82% of their mean size (0.16 eV without RPBE)", "signs": "agree"}, "rates": {"about": "By transition-state theory, at kT/h over the highest in free energy of the top and the two sides, with no tunnelling, diffusion or count of equivalent paths. Where two fragments meet, a constant is per site, and is to be multiplied by both coverages. The adsorbate's atoms vibrate harmonically on a rigid slab, with imaginary modes and those under 50 cm⁻¹ raised to that, which understates the entropy of what is loosely bound.", "°C": [200, 300, 400], "forward": {"rev-vdW-DF2_zero_point_change_to_the_top_eV": -0.08, "rev-vdW-DF2_prefactor_over_the_top_at_300_°C_per_s": "1.7e+12", "log10_rate_constant_per_s": {"rev-vdW-DF2": [-0.8, 1.5, 3.2], "r²SCAN+rVV10": [-2.5, 0.1, 1.9], "optB88-vdW": [-1.4, 1.1, 2.8], "RPBE": [-6.3, -3.1, -0.8], "range": [5.5, 4.6, 4.0], "range_without_RPBE": [1.7, 1.4, 1.3]}}, "backward": {"rev-vdW-DF2_zero_point_change_to_the_top_eV": -0.04, "rev-vdW-DF2_prefactor_over_the_top_at_300_°C_per_s": "1.6e+13", "log10_rate_constant_per_s": {"rev-vdW-DF2": [4.9, 6.4, 7.5], "r²SCAN+rVV10": [5.0, 6.5, 7.5], "optB88-vdW": [5.6, 7.0, 8.0], "RPBE": [5.6, 7.0, 8.0], "range": [0.7, 0.6, 0.5], "range_without_RPBE": [0.7, 0.6, 0.5]}}}, "in_rev-vdW-DF2": {"apart": {"Ti(Cp)*": "Ti to 3 Si and 4 Ti", "Ti*": "Ti to 3 Si and 4 Ti", "(Cp)*": "C to 2 Ti (×2); C to 1 Ti (×3)"}, "along_the_path": {"before": {"eV_against_the_top_on_the_structures_mesh": -1.14, "parting_Ti1–C6_Å": 2.25, "bonded": "Ti to 3 Si and 3 Ti; C to 3 Ti; C to 1 Ti (×2)"}, "top": {"eV_against_the_top_on_the_structures_mesh": 0.0, "parting_Ti1–C6_Å": 3.25, "bonded": "Ti to 3 Si and 4 Ti; C to 2 Ti; C to 1 Ti (×3)"}, "after": {"eV_against_the_top_on_the_structures_mesh": -0.57, "parting_Ti1–C6_Å": 3.86, "bonded": "Ti to 3 Si and 4 Ti; C to 2 Ti (×2); C to 1 Ti (×3)"}}, "at_the_top": {"bonds_to_the_slab_Å": {"Ti1–Ti(s)": [2.47, 3.1, 3.11, 3.23], "Ti1–Si(s)": [2.56, 2.58, 2.59], "C2–Ti(s)": [2.54, 2.57], "C4–Ti(s)": [2.59], "C8–Ti(s)": [2.59], "C10–Ti(s)": [2.36]}, "own_bonds_Å": {"C2–C4": 1.44, "C4–C6": 1.41, "C6–C8": 1.43, "C2–C10": 1.44, "C8–C10": 1.41}, "bader_charge_e": "not given, as its basins were doubtful", "work_function_eV": {"clean": 4.54, "with_it": 3.9}, "d_band_centre_of_the_bonded_atoms_when_clean_eV": 0.99, "moment_of_the_cell_μB": {"clean": 2.07, "with_it": 4.61}, "largest_move_of_a_slab_atom_Å": 0.3, "wavenumbers_cm-1": "121i 57 101 127 161 177 198 229 236 549 581 680 728 765 802 805 845 906 940 982 1017 1046 1092 1201 1305 1333 1379 1409 2899 3019 3051 3138 3150", "structure_Å": "Ti1 0.00 0.00 1.17; C2 2.44 4.28 1.93; H3 3.47 4.67 1.99; C4 2.11 2.89 2.18; H5 2.84 2.08 2.24; C6 0.76 2.84 2.56; H7 0.20 1.95 2.87; C8 0.23 4.17 2.60; H9 -0.78 4.44 2.90; C10 1.29 5.06 2.30; H11 1.26 6.14 2.39; Ti(s) 0.07 -0.12 -1.30; Ti(s) 2.16 1.78 -0.15; Ti(s) 0.57 -2.86 -0.21; Ti(s) -2.67 0.83 -0.20; Si(s) 2.18 -0.89 0.11; Si(s) -1.74 -1.53 0.08; Si(s) -0.40 2.16 -0.20; Ti(s) 0.67 4.55 0.08; Ti(s) 3.75 4.59 -0.22"}}, "doubts": ["Some of these results are doubtful; see the notes after them."], "notes_on_the_results": {"doubts": ["Ti(Cp)* has no spin in r²SCAN+rVV10, which would make the slab a stronger magnet. Its energy includes rev-vdW-DF2's change with spin less the clean slab's, of -0.05 eV.", "Ti* has no spin in r²SCAN+rVV10, which would make the slab a stronger magnet. Its energy includes rev-vdW-DF2's change with spin less the clean slab's, of -0.09 eV.", "(Cp)* has no spin in r²SCAN+rVV10, which would make the slab a stronger magnet. Its energy includes rev-vdW-DF2's change with spin less the clean slab's, of -0.02 eV.", "(Cp)* had the program's warning on its electronic state: unconfirmed state.", "The top has no spin in r²SCAN+rVV10, which would make the slab a stronger magnet. Its energy includes rev-vdW-DF2's change with spin less the clean slab's, of -0.09 eV."]}, "run_times": ["a search for a fragment's poses with the learned potential PET-MAD (101 atoms): 1,547 s on 16 vCPUs (Intel Xeon).", "a search for a step's saddles with the learned potential PET-MAD (101 atoms): 2,816 s on 16 vCPUs (Intel Xeon).", "rev-vdW-DF2 search for a saddle and its ends in our DFT code, with the learned potential PET-MAD choosing the steps, 5 runs (101 atoms): 533 to 3,069 s each on 16 vCPUs (AMD EPYC, Intel Xeon).", "rev-vdW-DF2 relaxation of a slab in our DFT code (90 atoms): 360 s on 16 vCPUs (AMD EPYC).", "rev-vdW-DF2 single point on a slab in our DFT code, with a search for lower electronic states, 4 runs (90 to 101 atoms): 38 to 9,352 s each on 16 vCPUs (AMD EPYC, Intel Xeon).", "r²SCAN+rVV10 single point on a slab in our DFT code, with a search for lower electronic states, 2 runs (90 to 101 atoms): 334 to 485 s each on 16 vCPUs (Intel Xeon).", "optB88-vdW single point on a slab in our DFT code, with a search for lower electronic states (90 atoms): 889 s on 16 vCPUs (AMD EPYC).", "RPBE single point on a slab in our DFT code, with a search for lower electronic states (90 atoms): 1,175 s on 16 vCPUs (AMD EPYC).", "searches for saddles and their ends with a learned potential, and not DFT (101 atoms): 27 s on one shared H100.", "rev-vdW-DF2 single point on a slab in our DFT code, with a search for lower electronic states (101 atoms): 1,331 s on 32 vCPUs (Intel Xeon).", "optB88-vdW single point on a slab in our DFT code, with a search for lower electronic states (101 atoms): 539 s on 32 vCPUs (AMD EPYC).", "RPBE single point on a slab in our DFT code, with a search for lower electronic states (101 atoms): 1,904 s on 32 vCPUs (Intel Xeon).", "rev-vdW-DF2 force constants of an adsorbate by finite differences in our DFT code, 2 runs (101 atoms): 1,267 to 1,588 s each on 16 vCPUs (AMD EPYC, Intel Xeon)."]}